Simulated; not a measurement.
{"fragment": "CH3CHCHC", "formula": "C4H5", "face": "Ir(111)", "about": "Part of a network of reactions for the thermal atomic layer deposition of Ir on itself. The slab was cut from the crystal at rev-vdW-DF2's lattice (a = 3.859 Å), and is 11.1 Å thick, with its lowest 67% of atoms held. In rev-vdW-DF2's tests of this slab with Cl, CO and an adatom, a finer k-mesh than the energies' moved an energy of adsorption by up to 0.02 eV (1.0%), a wider cell (where the site was the same) by 0.05 eV (2.3%), and more held layers by 0.06 eV (2.9%), where the percentages are of those energies' mean size.", "method": "Plane-wave PAW DFT. rev-vdW-DF2 made the structures and vibrations, from starts that learned potentials proposed, and r²SCAN+rVV10, optB88-vdW and RPBE are single points on those structures. optB88-vdW is close kin to rev-vdW-DF2, so their agreement shows little, and RPBE has no dispersion, so it binds large fragments too weakly. A star marks what is adsorbed. Each fragment is alone in its cell on a clean face, where a film that grows is crowded and rough. Energies are electronic, with no zero-point energy unless they say so. The slab is Ir96, with its lowest 64 atoms held, in a cell of 1.03 nm² by 30 Å, with a dipole correction. Its k-mesh is 2×2 shifted for structures and 3×3 shifted for energies, which are extrapolated from a Gaussian smearing of 0.2 eV. Each energy had a search for lower electronic states. rev-vdW-DF2's also tested for a magnet, and the other methods have spin only where it found one. Free molecules and solids were relaxed in rev-vdW-DF2 too, in cells and meshes of their own, and each method has one cutoff for them and the slab. Atoms count as bonded within 1.22 times the sum of their covalent radii plus 0.1 Å, and hollows of different stacking aren't told apart. Wavenumbers are with the slab held still, so by the reduced mass the stretch of a bond to one of its atoms is too low, by up to about half where that atom is much the lighter.", "search": "The learned potential PET-MAD relaxed 56 starts, which were made by docking it at random sites. It then tried 32 changes to the lowest. Another learned potential relaxed 96 more starts. DFT relaxed 4 of the proposed structures.", "known_errors": ["Against 9 binding energies of H, O and small molecules on Ru, Rh and Ir, derived from measurements, the mean absolute error was 0.33 eV (29% of the mean size) in rev-vdW-DF2, 0.49 (43%) in r²SCAN+rVV10, 0.33 (29%) in optB88-vdW and 0.29 (25%) in RPBE. In rev-vdW-DF2, all of them were too strong. RPBE's error is mostly that of NH₃ and two alkanes, which it binds too weakly or not at all. In rev-vdW-DF2, 7 differences between them of over 0.2 eV (0.61 on average) were 25% off, and 100% had the right sign. So rev-vdW-DF2 missed our pass mark (0.2 eV and 25%, with differences under 50% off and 85% right in sign). Trends between faces are barely tested. No measured case had a halogen, a precursor or a large ligand, or was on Mo or a compound.", "A random 75 early fragments were searched again, about three times as hard and from another seed. In rev-vdW-DF2 that found a state over 0.1 eV lower (3% of a mean formation energy) in 6 of them, by at most 0.8 eV. The larger ones among them had had about 50 to 65 starts on PET-MAD, where later ones have 112."], "first_starts_that_became_something_else_on_PET-MAD": {"CH3CH(C)CH*": 1}, "formation_energy_eV": {"reaction": "4 CH4(g) → CH3CHCHC* + 5.5 H2(g)", "rev-vdW-DF2": 2.77, "r²SCAN+rVV10": 3.0, "optB88-vdW": 2.87, "RPBE": 4.26, "range": "1.49 eV, 46% of their mean size (0.23 eV without RPBE)", "signs": "agree"}, "in_rev-vdW-DF2": {"bonded": "C to 3 Ir; C to 1 Ir (×2)", "bonds_to_the_slab_Å": {"C1–Ir(s)": [1.99, 2.02, 2.1], "C2–Ir(s)": [2.2], "C4–Ir(s)": [2.19]}, "own_bonds_Å": {"C1–C2": 1.44, "C2–H3": 1.1, "C2–C4": 1.51, "C4–H5": 1.1, "C4–C6": 1.52, "C6–H7": 1.1, "C6–H8": 1.11, "C6–H9": 1.1}, "bader_charge_e": -0.37, "bader_charges_e": {"C1": -0.39, "C2": -0.06, "H3": 0.07, "C4": -0.07, "H5": 0.04, "C6": 0.03, "H7": 0.0, "H8": 0.0, "H9": 0.02}, "work_function_eV": {"clean": 5.75, "with_it": 5.12}, "d_band_centre_of_the_bonded_atoms_when_clean_eV": -2.13, "largest_move_of_a_slab_atom_Å": 0.17, "wavenumbers_cm-1": "92 173 248 254 294 390 448 501 544 608 799 886 893 1001 1062 1065 1148 1247 1294 1347 1412 1420 2887 2934 2952 3012 3013", "poses_and_their_eV_above_it_on_the_structures_mesh": [["C to 3 Ir; C to 1 Ir (×2)", 0.0], ["C to 3 Ir; C to 1 Ir (×2)", 0.06], ["C to 3 Ir", 0.25]], "structure_Å": "C1 0.00 0.00 1.26; C2 -0.77 -0.89 2.08; H3 -1.48 -0.49 2.82; C4 -0.32 -2.32 2.22; H5 0.72 -2.38 2.57; C6 -1.25 -3.17 3.07; H7 -2.29 -3.14 2.70; H8 -1.25 -2.79 4.11; H9 -0.93 -4.22 3.09; Ir(s) -0.11 1.68 0.14; Ir(s) 1.37 -0.73 0.02; Ir(s) -1.54 -0.72 0.03; Ir(s) -0.12 -3.06 0.17"}, "run_times": ["a search for a fragment's poses with the learned potential PET-MAD (105 atoms): 218 s on 16 vCPUs (AMD EPYC).", "relaxations with a learned potential, and not DFT (105 atoms): 11 s on one shared H100.", "rev-vdW-DF2 relaxation of a slab, 5 runs (96 to 105 atoms): 58 to 275 s each on 16 vCPUs (AMD EPYC).", "rev-vdW-DF2 single point on a slab, with a search for lower electronic states, 3 runs (96 to 105 atoms): 37 to 677 s each on 16 vCPUs (AMD EPYC).", "r²SCAN+rVV10 single point on a slab, with a search for lower electronic states, 2 runs (96 to 105 atoms): 270 to 276 s each on 16 vCPUs (AMD EPYC).", "optB88-vdW single point on a slab, with a search for lower electronic states, 2 runs (96 to 105 atoms): 70 to 73 s each on 16 vCPUs (AMD EPYC).", "RPBE single point on a slab, with a search for lower electronic states, 2 runs (96 to 105 atoms): 52 to 63 s each on 16 vCPUs (AMD EPYC).", "rev-vdW-DF2 force constants of an adsorbate by finite differences in the DFT code, 2 runs (105 atoms): 527 to 876 s each on 16 vCPUs (AMD EPYC)."]}